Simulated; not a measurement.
{"formula": "CrFeB2", "space_group": "Amm2", "property": "magnetic ground state among collinear orders", "method": {"name": "r²SCAN", "program": "dft", "known_error": "On metals of V to Ni other than oxides and halides in our tests, it told rightly whether a magnet has a net moment or is an antiferromagnet in 82 of 96, made strong magnets' net moments 14% too large on average, and gave moments to 13 of 22 that have no magnetic order. Its competing phases and elements may have used any of our builds. Put on one zero, their energies agreed within 0.13 meV per atom in nine of ten, but about one magnetic run in fifty ended in another state."}, "notes": ["The moments are spins alone, and a site's is that within a sphere whose radius is about 0.4 of its atom's shortest bond.", "A label such as B1 counts that element's sites, in the structure's order.", "Moments that are too large can reverse the polarisation's sign, as they do in iron.", "In our tests r²SCAN made most magnetic metals' net moments too large, a few by over half. A weak moment can be several times too large, and even a large one may not be real."], "caution": "Some of these results are doubtful; see the notes after them.", "structure": {"cell": {"a": 2.948, "b": 2.923, "c": 7.63}, "sites": [["Cr", "2a", 0, 0, 0], ["Fe", "2b", 0.5, 0, 0.2864], ["B", "2a", 0, 0, 0.711], ["B", "2b", 0.5, 0, 0.5752]], "relaxed_in": "r²SCAN", "starting_structure": "a calculated one from the Alexandria database"}, "values": {"magnetic_order": "ferromagnetic", "kind_of_order_is_decided_in_this_method": true, "net_moment_μB_per_formula_unit": 2.81, "magnetisation_T": 1.0, "site_moments_μB": {"Cr": 0.89, "Fe": 2.0, "B1": -0.05, "B2": -0.06}, "spin_polarisation_at_fermi_level_percent": -21, "list_of_orders": [{"order": "parallel spins", "energy_meV_per_magnetic_atom": 0}, {"order": "spins opposed in 1/3 of the Cr–Fe pairs at 2.64 Å, none of the Fe–Fe pairs at 2.92 Å and none at 2.95 Å", "energy_meV_per_magnetic_atom": 44}, {"order": "spins opposed in 1/4 of the Cr–Fe pairs at 2.64 Å, none of the Fe–Fe pairs at 2.92 Å and half at 2.95 Å", "energy_meV_per_magnetic_atom": 64}]}, "ground_state": {"method": "r²SCAN", "program": "dft", "energy_above_hull_meV_per_atom": 0}, "notes_on_the_results": {"notes": ["By their coarse meshes of k-points, the list's energies can be several meV off.", "The polarisation is averaged over about 0.1 eV, and is negative since it favours the minority spin.", "This is the lowest state found from 16 collinear starts. The list's distances and energies, per Cr or Fe atom, are from rougher runs with fewer k-points, on the structure relaxed from parallel spins. With the two compared states relaxed and with the full k-points, the best other state lies 40 meV per Cr or Fe atom higher. The list leaves out further states, from +120 up."]}}